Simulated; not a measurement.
{"material": "amorphous SiO₂/largely crystalline HfO₂ with an oxide layer of Ga", "family": "dipole layers between amorphous silica and largely crystalline hafnia", "design": {"dopant": "Ga", "codopant": null, "share": 50}, "added_cations_1e14_per_cm2": {"Ga": 7.26}, "method": "Learned potentials made this structure. NEP89 quenched the two films, and PET-MAD relaxed them, and then, with every mass set to 25 u, melted the middle of the stack at 5000 K, held it at 3200 K for 4.5 ps, cooled it to 1400 K in 9 ps and then to 100 K, and relaxed it. r²SCAN at 500 eV (PAW, Γ point, dipole correction) then relaxed it for up to 12 steps, towards 0.12 eV/Å. Atoms tagged 0 stayed where the potentials put them, and those tagged 2 moved as one body. The undoped stacks' and crystalline oxides' values were calculated beforehand in the DFT code, with the same PAW files. A threshold shift is the vacuum step of a blank, which is the same stack with a layer of HfO₂, less this stack's.", "check_against_measurements": "This method missed its check: for six elements, differences between mean shifts were 0.32 V off, where 0.25 was allowed and predicting no change gives 0.44. That supports a large change's direction, and not its size. The other quantities are unchecked. No measured shift was compared for Ga.", "limits": "There is no silicon channel, gate metal or fixed charge, and the layer was put at the interface by hand. The potentials have no explicit long-range electrostatics. PET-MAD's energies favour large dipoles more than r²SCAN's do, so it probably exaggerates differences between layers. The slab's free faces can set its gap. The melt's height is fixed by an assumed volume for each oxide, which the added thickness mostly repeats.", "note": "This is one small glass. Its step scatters from glass to glass by 0.6 to 1.2 V, depending on the layer, so only the mean of many is a prediction. A state's shares are as the DFT code divides it among the atoms, and another division would give other shares.", "zero_of_the_shifts": "The blank only adds HfO₂ to HfO₂, which should shift nothing, yet its vacuum step lies 0.26 ± 0.05 V from that of the stack with no layer, for an unknown cause. So the zero of these shifts is unsure by about that much, and those from the blank were mostly more negative than the measured ones.", "threshold_shift_of_all_cells_V": {"mean": 0.137, "standard_error": 0.067, "cells": 128, "mean_from_the_stack_with_no_layer": 0.402}, "r2SCAN": {"vacuum_step_hafnia_less_silica_eV": -0.552, "slab_gap_eV": 3.22, "highest_filled_state_shares": {"O": 0.93, "Si": 0.0, "Hf": 0.07, "Ga": 0.0}, "lowest_empty_state_shares": {"O": 0.59, "Si": 0.05, "Hf": 0.05, "Ga": 0.3}, "threshold_shift_V": -1.309, "largest_force_left_eV_per_angstrom": 0.078, "dopants": {"Ga": {"effective_coordination_number": 3.92, "oxygen_bond_angstrom": 1.852, "share_of_its_oxygens_on_Si": 0.35, "share_of_its_oxygens_on_Hf": 0.65}}, "Si_O_Si_bridges": 42, "oxygens_on_one_Si": 12, "O_O_bonds": 0}, "structure_from_the_learned_potentials": {"cell_angstrom": [10.5, 10.5, 28.0], "elements": "O O O O Si O Si O O O O O Si O O Si Si Si O Si Si O O O Si O Si O O Si O O O Si O O O O O Si Si O O Si O O O O O Si Si O O O O O O Si Si O Si O O O Si Si O O Si O O Si O Hf Hf O O O O O O O O O O O O Hf O O Hf Hf O O O Hf Hf O O Hf O Hf Hf O Hf Hf Hf Hf O O Hf O Hf O O O O O O O O O O Hf O O O O Hf Hf Hf Hf O O O O Hf O Hf O O Hf O O Ga Ga O Ga Ga O Ga O O O O Ga O O Ga O Ga O O O", "tags": "01001111001000010100011011110001001000001110110010001011111100011010110121211222221112211222122211121112112111222212111121112122211212222221211111111111111111111111", "positions_angstrom": [[7.958, 3.794, 7.425], [6.08, 8.396, 9.794], [5.118, 6.359, 5.125], [9.864, 5.05, 5.874], [2.853, 9.727, 9.353], [0.744, 2.866, 9.501], [3.589, 4.008, 10.884], [3.437, 1.315, 13.307], [9.252, 0.925, 7.576], [0.346, 1.408, 5.444], [4.787, 3.01, 11.27], [6.62, 9.999, 7.439], [1.799, 3.466, 8.388], [5.679, 4.941, 7.214], [5.818, 0.955, 5.266], [1.256, 7.979, 11.321], [1.825, 1.175, 6.121], [7.118, 7.67, 10.786], [1.164, 7.209, 6.332], [4.845, 2.131, 5.817], [5.746, 4.946, 5.581], [6.509, 3.556, 9.491], [7.536, 4.215, 18.86], [1.703, 10.051, 6.127], [0.907, 1.41, 10.234], [3.397, 6.048, 13.993], [7.122, 5.618, 12.994], [7.02, 4.456, 11.892], [5.318, 7.782, 7.455], [0.31, 5.913, 6.906], [3.46, 8.271, 5.78], [2.3, 0.7, 9.704], [8.858, 8.914, 8.606], [5.643, 9.071, 8.388], [2.513, 8.827, 10.718], [2.117, 8.838, 8.205], [7.311, 4.863, 5.116], [4.976, 3.59, 5.065], [1.847, 2.175, 7.409], [2.095, 8.552, 6.607], [9.386, 7.487, 9.174], [6.145, 5.324, 14.245], [7.721, 0.423, 9.868], [9.296, 1.217, 5.947], [0.481, 8.753, 12.609], [3.095, 3.83, 9.344], [4.357, 10.012, 8.706], [9.771, 6.56, 7.931], [8.147, 6.744, 9.929], [6.4, 3.652, 7.898], [5.002, 7.804, 5.855], [8.697, 2.614, 5.371], [0.129, 7.671, 10.214], [8.28, 0.032, 5.398], [10.28, 0.306, 9.845], [5.995, 10.243, 12.039], [6.602, 6.94, 12.127], [8.983, 0.024, 8.913], [7.416, 0.368, 11.495], [4.003, 5.556, 11.267], [6.719, 10.214, 5.802], [3.318, 1.574, 5.543], [5.481, 2.404, 7.327], [8.688, 0.22, 12.66], [4.031, 8.923, 15.888], [8.514, 4.124, 5.929], [0.914, 1.658, 11.802], [6.064, 8.851, 5.177], [6.4, 3.242, 11.069], [2.105, 3.406, 15.04], [1.253, 4.799, 7.638], [2.934, 5.656, 12.531], [6.286, 2.507, 21.112], [6.967, 9.375, 19.022], [7.751, 2.504, 22.504], [8.347, 0.412, 15.528], [10.073, 4.316, 19.249], [1.033, 6.007, 21.115], [1.034, 9.512, 21.111], [1.036, 2.51, 21.121], [9.009, 9.52, 20.914], [3.798, 7.761, 22.87], [2.079, 5.69, 17.629], [7.886, 5.691, 16.665], [2.516, 7.752, 19.2], [6.604, 4.252, 22.934], [3.761, 9.521, 20.915], [1.725, 2.194, 13.554], [2.325, 2.821, 17.711], [3.796, 4.259, 22.881], [5.174, 7.755, 21.405], [7.756, 6.004, 22.503], [7.69, 2.973, 16.273], [1.359, 7.76, 22.923], [9.012, 2.508, 20.922], [5.168, 0.757, 21.404], [6.448, 4.371, 17.243], [6.877, 9.479, 17.061], [10.309, 1.032, 19.302], [10.418, 0.76, 21.406], [2.633, 0.818, 19.126], [3.814, 6.286, 18.57], [3.495, 9.497, 18.757], [6.609, 7.755, 22.93], [8.913, 6.144, 18.76], [6.761, 1.098, 16.67], [7.756, 9.509, 22.5], [4.014, 2.362, 18.765], [1.446, 9.646, 17.499], [4.268, 10.155, 16.919], [2.506, 6.007, 22.5], [6.283, 9.506, 21.115], [2.504, 2.508, 22.509], [9.043, 4.259, 22.877], [5.129, 0.533, 19.282], [1.352, 0.757, 22.933], [10.151, 2.364, 17.14], [0.733, 0.372, 14.462], [8.432, 8.321, 14.419], [5.367, 2.526, 17.224], [9.043, 0.756, 22.879], [10.466, 7.415, 19.328], [4.672, 4.345, 19.109], [9.363, 6.518, 15.376], [6.6, 0.757, 22.929], [3.342, 7.827, 16.891], [3.794, 0.76, 22.877], [1.355, 4.261, 22.935], [10.421, 7.76, 21.402], [8.955, 2.635, 18.861], [1.088, 7.65, 17.628], [10.42, 4.257, 21.409], [7.663, 7.618, 19.184], [9.01, 6.01, 20.918], [9.048, 7.761, 22.871], [3.763, 6.005, 20.918], [2.505, 9.512, 22.499], [3.761, 2.512, 20.923], [5.168, 4.254, 21.409], [0.671, 7.678, 15.335], [6.285, 6.003, 21.118], [1.098, 1.08, 17.864], [5.099, 8.085, 19.164], [1.738, 6.623, 12.04], [7.042, 9.231, 15.219], [1.68, 4.222, 16.579], [5.899, 0.223, 14.848], [9.116, 8.879, 12.799], [1.334, 9.113, 14.428], [2.488, 4.014, 12.206], [9.439, 0.938, 14.196], [10.432, 4.86, 15.974], [3.147, 9.25, 14.566], [9.978, 2.663, 14.112], [7.661, 0.991, 18.491], [9.444, 3.324, 15.71], [8.081, 8.88, 11.324], [9.613, 7.319, 17.19], [4.932, 0.42, 13.326], [7.146, 1.978, 11.699], [4.863, 6.289, 15.059], [5.373, 8.119, 15.249], [8.617, 5.797, 13.599], [4.902, 5.669, 16.827]]}, "structure_after_r2SCAN": {"cell_angstrom": [10.5, 10.5, 28.0], "elements": "O O O O Si O Si O O O O O Si O O Si Si Si O Si Si O O O Si O Si O O Si O O O Si O O O O O Si Si O O Si O O O O O Si Si O O O O O O Si Si O Si O O O Si Si O O Si O O Si O Hf Hf O O O O O O O O O O O O Hf O O Hf Hf O O O Hf Hf O O Hf O Hf Hf O Hf Hf Hf Hf O O Hf O Hf O O O O O O O O O O Hf O O O O Hf Hf Hf Hf O O O O Hf O Hf O O Hf O O Ga Ga O Ga Ga O Ga O O O O Ga O O Ga O Ga O O O", "tags": "01001111001000010100011011110001001000001110110010001011111100011010110121211222221112211222122211121112112111222212111121112122211212222221211111111111111111111111", "positions_angstrom": [[7.958, 3.794, 7.425], [6.1, 8.426, 9.784], [5.118, 6.359, 5.125], [9.864, 5.05, 5.874], [2.866, 9.756, 9.318], [0.734, 2.885, 9.476], [3.622, 4.237, 10.754], [3.525, 1.722, 13.085], [9.252, 0.925, 7.576], [0.346, 1.408, 5.444], [4.812, 3.305, 11.25], [6.62, 9.999, 7.439], [1.799, 3.466, 8.388], [5.679, 4.941, 7.214], [5.818, 0.955, 5.266], [1.289, 8.125, 11.245], [1.825, 1.175, 6.121], [7.162, 7.773, 10.794], [1.164, 7.209, 6.332], [4.845, 2.131, 5.817], [5.746, 4.946, 5.581], [6.524, 3.71, 9.479], [7.663, 4.725, 18.38], [1.703, 10.051, 6.127], [0.904, 1.426, 10.206], [3.616, 6.37, 13.732], [7.225, 5.818, 12.986], [7.061, 4.624, 11.928], [5.318, 7.782, 7.455], [0.31, 5.913, 6.906], [3.46, 8.271, 5.78], [2.287, 0.718, 9.651], [8.858, 8.914, 8.606], [5.643, 9.071, 8.388], [2.618, 8.854, 10.673], [2.117, 8.838, 8.205], [7.311, 4.863, 5.116], [4.976, 3.59, 5.065], [1.847, 2.175, 7.409], [2.095, 8.552, 6.607], [9.398, 7.498, 9.173], [6.304, 5.595, 14.314], [7.706, 0.534, 9.778], [9.296, 1.217, 5.947], [0.614, 9.098, 12.412], [3.12, 3.869, 9.266], [4.357, 10.012, 8.706], [9.771, 6.56, 7.931], [8.178, 6.785, 9.98], [6.4, 3.652, 7.898], [5.002, 7.804, 5.855], [8.697, 2.614, 5.371], [0.168, 7.747, 10.161], [8.28, 0.032, 5.398], [10.281, 0.306, 9.835], [5.974, 10.404, 11.885], [6.591, 7.092, 12.137], [8.981, 0.029, 8.904], [7.376, 0.571, 11.392], [3.953, 5.826, 11.015], [6.719, 10.214, 5.802], [3.318, 1.574, 5.543], [5.481, 2.404, 7.327], [8.744, 0.496, 12.435], [4.285, 9.426, 15.562], [8.514, 4.124, 5.929], [0.939, 1.716, 11.752], [6.064, 8.851, 5.177], [6.419, 3.457, 11.062], [2.226, 3.84, 14.803], [1.253, 4.799, 7.638], [2.987, 5.917, 12.363], [6.431, 3.111, 20.73], [7.168, 9.977, 18.695], [7.896, 3.108, 22.122], [8.504, 0.847, 15.208], [10.22, 4.91, 18.858], [1.178, 6.611, 20.733], [1.178, 10.115, 20.729], [1.181, 3.114, 20.739], [9.154, 10.124, 20.532], [3.942, 8.365, 22.488], [2.25, 6.256, 17.305], [8.133, 6.263, 16.341], [2.692, 8.348, 18.829], [6.748, 4.856, 22.552], [3.905, 10.125, 20.533], [1.841, 2.599, 13.361], [2.464, 3.406, 17.421], [3.94, 4.863, 22.499], [5.318, 8.359, 21.023], [7.901, 6.608, 22.121], [7.846, 3.474, 15.777], [1.503, 8.364, 22.541], [9.156, 3.112, 20.54], [5.312, 1.361, 21.022], [6.653, 4.923, 16.705], [7.008, 10.022, 16.749], [10.473, 1.612, 18.925], [10.562, 1.364, 21.024], [2.796, 1.396, 18.75], [3.989, 6.842, 18.274], [3.664, 10.091, 18.404], [6.754, 8.359, 22.548], [9.074, 6.732, 18.389], [6.869, 1.641, 16.3], [7.901, 10.113, 22.118], [4.179, 2.962, 18.404], [1.659, 10.212, 17.119], [4.449, 10.701, 16.541], [2.65, 6.611, 22.118], [6.428, 10.11, 20.733], [2.649, 3.112, 22.127], [9.188, 4.863, 22.495], [5.298, 1.134, 18.895], [1.497, 1.361, 22.551], [10.3, 2.92, 16.761], [0.882, 0.805, 14.316], [8.587, 8.7, 14.186], [5.519, 3.106, 16.83], [9.188, 1.36, 22.497], [10.622, 8.008, 18.961], [4.777, 4.908, 18.811], [9.591, 7.029, 15.081], [6.745, 1.361, 22.547], [3.512, 8.342, 16.474], [3.939, 1.364, 22.495], [1.5, 4.865, 22.553], [10.566, 8.364, 21.02], [9.104, 3.222, 18.477], [1.287, 8.217, 17.285], [10.564, 4.86, 21.027], [7.836, 8.211, 18.819], [9.155, 6.614, 20.536], [9.193, 8.365, 22.489], [3.908, 6.609, 20.536], [2.65, 10.116, 22.117], [3.906, 3.116, 20.541], [5.313, 4.857, 21.027], [0.951, 8.154, 15.026], [6.429, 6.607, 20.736], [1.258, 1.641, 17.496], [5.257, 8.667, 18.807], [1.679, 6.788, 12.04], [7.276, 9.755, 14.939], [1.822, 4.768, 16.3], [6.072, 0.684, 14.514], [9.278, 9.221, 12.579], [1.572, 9.615, 14.174], [2.513, 4.282, 12.045], [9.593, 1.361, 13.873], [10.634, 5.358, 15.608], [3.45, 9.748, 14.157], [10.131, 3.082, 13.742], [7.825, 1.571, 18.096], [9.615, 3.845, 15.301], [8.123, 8.996, 11.246], [9.808, 7.907, 16.832], [4.837, 0.554, 13.166], [7.137, 2.163, 11.616], [5.006, 6.794, 14.821], [5.596, 8.59, 14.92], [8.744, 6.052, 13.453], [5.082, 6.24, 16.581]]}, "run_times": ["melt and quench of 2 cells with the learned potential PET-MAD, 64 runs (164 atoms): 2,658 to 6,344 s each on 4 vCPUs (AMD EPYC, Intel Xeon).", "r²SCAN relaxation, 128 runs (164 atoms): 89 to 1,094 s each on 16 vCPUs (AMD EPYC, Intel Xeon).", "HSE06 single point, 4 runs (164 atoms): 358 to 728 s each on 16 vCPUs (AMD EPYC, Intel Xeon)."]}